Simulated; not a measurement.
{"capacitor": "A film of wurtzite AlN (0001), 8 cation planes thick, at the polar bulk's lattice, between Pt(111) electrodes, with 1 N removed and 1 O added for each outermost cation at the top face", "model": "It's a periodic stack at 0 K, which starts as one domain with abrupt, coherent interfaces, though the search may move their outermost anions. One slab of the electrode joins the film's top to the next image's bottom, which shorts the capacitor. The cell's area is 25.0 Å², each plane has 3 of the film's cations, and the electrodes are strained onto it. Unless a change is named, the film starts stoichiometric, in whole bilayers. Polarisation is counted from the flat, layered form's, so it points to the metal-polar face.", "method": "Plane-wave PAW DFT in VASP 6.6.1 at 520 eV, with 6 irreducible k-points, Gaussian smearing of 0.15 eV and no spin. For each face the learned potential PET-MAD proposed structures, from a basin-hopping search of the registry and the outermost atoms' places, at one orientation of the electrode. Where it found several low ones, they were ranked by three DFT steps each, in a film of 6 cation planes whose middle was held as in the bulk. The whole stack's atoms and its third cell vector were then relaxed in r²SCAN+rVV10, with PET-MAD proposing the steps. Every other method is a single point on that structure. A barrier is the distance from the Fermi level to the film's band edge, extrapolated to its outermost cations along the straight line of the electrostatic potential at its middle's atoms, whose slope is the field. In a polar (001) fluorite that line is fitted with a tail from each face, which falls to 31% a plane, so its field is the one that the middle would have without the faces' distortions. r²SCAN+rVV10's edges are those of a crystal that repeats the film's middle, on a Γ-centred mesh and without spin–orbit coupling. Each other method's edges are those, moved by its difference from r²SCAN+rVV10 in the bulk. r²SCAN+rVV10, PBEsol, LDA and RPBE, whose gaps are too small, are each self-consistent in the whole stack, as is TASK, whose gap is wider. The values with HSE06's edges keep r²SCAN+rVV10's potential and Fermi level in the stack. The polarisation is the Berry phase of the crystal that repeats the middle, and the displacement field adds the electrons' response to the film's field, by PBEsol's optical permittivity. A layer's offset is null where it lacks a fifth or more of the bulk's anions. A contact is a pair within 1.2 times the sum of its covalent radii, and isn't a bond where anions lie between two metals.", "known_errors": "These ideal interfaces miss our marks against measured ones, which are rough, oxidised and full of defects. Our 52 barriers with HSE06's edges are a mean of 0.6 eV (28%) off, counting three that we couldn't calculate as wholly wrong, and their changes between electrodes 0.47 eV (94%), with 71% of signs right. In GaN the Fermi level always came out too near the valence band, by up to 1.2 eV. In our own tests, HSE06 in the whole stack differed from its edges alone by a mean of 0.15 eV, and by up to 0.7 (25%). An electrode twice as thick moved two stacks' barriers by up to 0.07 eV (3%), and Quantum ESPRESSO matched VASP's PBEsol barriers to a mean of 0.01 eV (under 1%). The barriers' changes on switching also miss our mark. Eight are a mean of 0.7 eV (130%) from measured ones, which is worse than guessing no change. SrRuO₃'s screening length on BaTiO₃ is 2.1 and 3.4 times two measured ones. An electrode twice as thick moved two stacks' changes by 0.05 eV (14 and 10%). The four built-in voltages that we checked against measurements were a mean of 1.3 V (about 190%) off, and two had the wrong sign. These energies have no measured values to be checked against. Faces of nearly the same energy can have very different barriers, and the search can miss a lower one. Between HfO₂, Hf₀.₅Zr₀.₅O₂ and ZrO₂ on one electrode, beyond the usual shift between those films, 30% of the barriers differed by over 0.25 eV (14% of their mean), and the worst by 2.5 eV, which can reverse the change on switching. So such a difference may come from the face that was found, and not from the film or electrode.", "numerical_checks": {"polarised_upwards": "The relaxation took 6 DFT points, and left a largest force of 0.028 eV/Å. A single point with spin ended with no moment over 0.05 µB. A finer k-mesh moves PBEsol's barriers by up to 0.028 eV (0.7% of its gap), and the voltage across the film from -2.398 to -2.420 V (by 1%).", "polarised_downwards": "The relaxation took 7 DFT points, and left a largest force of 0.027 eV/Å. A single point with spin ended with no moment over 0.05 µB. A finer k-mesh moves PBEsol's barriers by up to 0.030 eV (0.7% of its gap), and the voltage across the film from -0.592 to -0.590 V (by 0%)."}, "doubts": ["Some of these results are doubtful; see the notes after them."], "the_film's_bulk": {"lattice": "stress-free", "atoms_in_its_cell": 4, "that_cell's_r²SCAN+rVV10_edges_A": [3.101, 3.101, 4.968], "angles_deg": [90.0, 90.0, 120.0], "gaps_eV": {"r²SCAN+rVV10": 4.93, "PBEsol": 4.22, "LDA": 4.32, "RPBE": 4.34, "TASK": 6.01, "HSE06": 5.67}, "the_polar_phase's_r²SCAN+rVV10_polarisation_across_the_film_uC_per_cm2": 135.2, "its_PBEsol_optical_permittivity": 4.7}, "the_electrodes": {"crystal": "fcc Pt", "face": "Pt(111)", "r²SCAN+rVV10_bulk_a_b_c_A": [3.935, 3.935, 3.935], "principal_strains_to_fit_the_film_percent": [-3.5, -3.5], "atomic_planes": 5, "atoms_in_its_first_plane": {"Pt": 4}}, "on_switching": {"about": "Each polarity has its own lowest interfaces, so these include any change in their bonding or registry, which a real electrode may not follow. The effective screening length is ε₀ times the barrier's change over the displacement field's, and is negative where that bonding outweighs the imperfect screening.", "the_bottom_electrode": {"electron_barrier_with_the_polarisation_pointing_away_less_towards_it_eV": {"r²SCAN+rVV10": -0.09, "PBEsol": -0.06, "LDA": -0.03, "RPBE": -0.07, "TASK": -0.11, "the_methods_agree_in_sign": "too close to tell", "PBEsol_on_a_finer_k-mesh": -0.09}, "r²SCAN+rVV10_effective_screening_length_A": -0.003}, "the_top_electrode": {"electron_barrier_with_the_polarisation_pointing_away_less_towards_it_eV": {"r²SCAN+rVV10": 2.05, "PBEsol": 1.86, "LDA": 1.87, "RPBE": 1.85, "TASK": 2.34, "the_methods_agree_in_sign": "yes", "PBEsol_on_a_finer_k-mesh": 1.92}, "r²SCAN+rVV10_effective_screening_length_A": 0.07}, "built-in_voltage_as_the_top's_electron_barrier_less_the_bottom's_interpolated_to_no_displacement_field_V": {"r²SCAN+rVV10": -1.74, "PBEsol": -1.56, "LDA": -1.58, "RPBE": -1.57, "TASK": -2.03, "the_methods_agree_in_sign": "yes"}, "mean_of_the_two_electron_barriers_upwards_less_downwards_eV": {"r²SCAN+rVV10": -1.07, "PBEsol": -0.96, "LDA": -0.95, "RPBE": -0.96, "TASK": -1.22, "the_methods_agree_in_sign": "yes"}, "energy_polarised_upwards_less_downwards_J_per_m2": {"r²SCAN+rVV10": 1.36, "PBEsol": 1.04, "LDA": 0.94, "RPBE": 1.57, "the_methods_agree_in_sign": "yes", "PBEsol_on_a_finer_k-mesh": 1.1}, "r²SCAN+rVV10_voltage_on_the_top_electrode_that_would_make_both_equally_stable_to_first_order_V": -0.52}, "what_the_change_does": {"about": "These are against the same capacitor with no change. The changed face was searched afresh, so they include any change in its reconstruction or registry, which can outweigh a small change's own effect. The N goes to N₂ and the O comes from O₂ at 0 K, with no zero-point energy or correction of the molecule's binding.", "without_the_change": "It stays polar, with 100% of the bulk's polarisation across its middle.", "polarised_upwards": {"outcome": "It stays polar, with 94% of the bulk's polarisation across its middle.", "shift_of_the_top's_electron_barrier_eV": {"r²SCAN+rVV10": -2.74, "PBEsol": -2.45, "LDA": -2.46, "RPBE": -2.46, "TASK": -3.19, "the_methods_agree_in_sign": "yes"}, "energy_of_the_change_eV_for_each_atom_replaced": {"r²SCAN+rVV10": -2.47, "PBEsol": -2.44, "LDA": -2.54, "RPBE": -2.39, "the_methods_agree_in_sign": "yes", "PBEsol_on_a_finer_k-mesh": -2.42}}, "polarised_downwards": {"outcome": "It stays polar, with 101% of the bulk's polarisation across its middle.", "shift_of_the_top's_electron_barrier_eV": {"r²SCAN+rVV10": -0.7, "PBEsol": -0.61, "LDA": -0.64, "RPBE": -0.63, "TASK": -0.85, "the_methods_agree_in_sign": "yes"}, "energy_of_the_change_eV_for_each_atom_replaced": {"r²SCAN+rVV10": -3.18, "PBEsol": -2.98, "LDA": -3.03, "RPBE": -3.21, "the_methods_agree_in_sign": "yes", "PBEsol_on_a_finer_k-mesh": -2.99}}}, "polarised_upwards": {"outcome": "It stays polar, with 94% of the bulk's polarisation across its middle.", "between_the_outermost_cation_planes_A": 17.67, "barriers_at_the_bottom_and_top_eV": {"HSE06's edges on r²SCAN+rVV10's line-up": {"for_electrons": [3.48, 0.83], "for_holes": [2.11, 4.76]}, "r²SCAN+rVV10": {"for_electrons": [3.38, 0.73], "for_holes": [1.46, 4.11]}, "PBEsol": {"for_electrons": [2.9, 0.5], "for_holes": [1.24, 3.64]}, "LDA": {"for_electrons": [3.01, 0.57], "for_holes": [1.23, 3.66]}, "RPBE": {"for_electrons": [2.95, 0.55], "for_holes": [1.3, 3.7]}, "TASK": {"for_electrons": [4.28, 1.2], "for_holes": [1.64, 4.72]}, "PBEsol_on_a_finer_k-mesh": {"for_electrons": [2.89, 0.47], "for_holes": [1.24, 3.66]}}, "upward_field_in_the_film_MV_per_cm": {"r²SCAN+rVV10": -15.0, "PBEsol": -13.6, "LDA": -13.8, "RPBE": -13.6, "TASK": -17.4}, "r²SCAN+rVV10_in_the_middle": {"upward_polarisation_of_its_structure_at_no_field_uC_per_cm2": 127.2, "upward_displacement_field_uC_per_cm2": 120.9, "strain_across_the_film_percent": -0.6}, "r²SCAN+rVV10_cation_planes_from_the_bottom": {"height_A": [0.0, 2.48, 4.95, 7.42, 9.88, 12.35, 14.81, 17.67], "cations'_offset_above_their_layer's_anions_A": [0.47, 0.54, 0.54, 0.55, 0.55, 0.54, 0.53, null], "that_offset_in_the_bulk_A": [0.59, 0.59, 0.59, 0.59, 0.59, 0.59, 0.59, 0.59], "states_at_the_Fermi_level_per_eV_and_cation": [0.007, 0.001, 0.00011, 1.3e-05, 2e-05, 0.00015, 0.0011, 0.021], "cations'_mean_Bader_charge_e": [2.4, 2.4, 2.4, 2.4, 2.4, 2.4, 2.41, 2.29]}, "r²SCAN+rVV10_interfaces": {"bottom": {"outermost_cations_to_the_electrode's_first_plane_A": 2.62, "that_plane's_buckling_A": 0.35, "outermost_non-metals'_heights_beyond_those_cations_A": {"N": [0.46, 0.46, 0.49]}, "contacts_from_the_film_to_the_electrode": [{"pair": "N–Pt", "per_nm2": 12.0, "shortest_and_mean_A": [2.18, 2.18]}, {"pair": "Al–Pt", "per_nm2": 28.0, "shortest_and_mean_A": [2.75, 2.98]}], "Bader_charge_of_the_electrode's_nearer_half_e_per_nm2": 1.04, "outermost_non-metals'_mean_Bader_charges_e": {"N": -1.97}, "search": "PET-MAD relaxed 192 structures, and DFT tried 2. In J/m² over the chosen one they had 0.00, 0.04 in r²SCAN+rVV10, roughly, and 0.00, 0.05 on PET-MAD."}, "top": {"outermost_cations_to_the_electrode's_first_plane_A": 2.02, "that_plane's_buckling_A": 0.11, "outermost_non-metals'_heights_beyond_those_cations_A": {"O": [-1.06, -1.06, -1.02]}, "contacts_from_the_film_to_the_electrode": [{"pair": "Al–Pt", "per_nm2": 28.0, "shortest_and_mean_A": [2.32, 2.43]}], "Bader_charge_of_the_electrode's_nearer_half_e_per_nm2": -13.2, "outermost_non-metals'_mean_Bader_charges_e": {"O": -1.73}, "search": "PET-MAD relaxed 192 structures, and DFT tried 3. In J/m² over the chosen one they had 0.00, 0.06, 0.08 in r²SCAN+rVV10, roughly, and 0.00, 0.04, 0.19 on PET-MAD."}}, "r²SCAN+rVV10_structure": {"formula": "N21Al24O3Pt20", "cell_A": [[0.0, 5.371, 0.0], [-4.651, 2.685, 0.0], [-2.072, -1.248, 32.063]], "atoms_x_y_z_A": "Pt -1.80 5.85 -5.16; Pt -4.18 4.49 -5.10; Pt -1.80 3.19 -4.96; Pt -4.10 7.19 -4.96; Pt -3.00 5.19 -2.87; Pt -0.78 1.10 -2.55; Pt -0.59 3.77 -2.53; Pt -3.03 2.62 -2.52; N -1.41 6.11 -0.49; N -3.01 3.33 -0.46; N -4.61 6.11 -0.46; Al -3.01 5.19 -0.12; Al -4.56 7.87 0.06; Al -1.46 2.50 0.06; N -3.01 5.19 1.87; N -4.57 7.87 1.97; N -1.46 2.50 1.97; Al -3.01 3.41 2.48; Al -4.55 6.08 2.48; Al -1.47 6.08 2.49; N -3.01 3.41 4.40; N -4.56 6.08 4.40; N -1.47 6.08 4.41; Al -4.56 7.87 4.94; Al -1.46 2.51 4.94; Al -3.01 5.19 4.96; N -4.56 7.88 6.87; N -1.46 2.51 6.87; N -3.01 5.19 6.88; Al -1.46 6.09 7.41; Al -3.01 3.40 7.42; Al -4.57 6.09 7.42; N -1.46 6.09 9.34; N -3.01 3.40 9.34; N -4.56 6.09 9.34; Al -4.56 7.88 9.88; Al -3.01 5.19 9.88; Al -1.46 2.51 9.89; N -4.56 7.88 11.80; N -1.47 2.51 11.81; N -3.01 5.19 11.81; Al -4.56 6.09 12.34; Al -1.46 6.09 12.35; Al -3.02 3.40 12.35; N -4.56 6.08 14.26; N -1.45 6.09 14.28; N -3.02 3.40 14.28; Al -1.47 2.52 14.80; Al -4.56 7.86 14.81; Al -3.01 5.20 14.81; O -1.45 2.61 16.61; O -3.03 5.31 16.62; O -4.56 7.74 16.65; Al -4.56 5.96 17.48; Al -1.52 5.72 17.77; Al -2.94 3.03 17.77; Pt -4.55 3.04 19.67; Pt -2.20 4.34 19.67; Pt -2.26 1.65 19.67; Pt -4.55 5.68 19.78; Pt -1.40 5.60 22.15; Pt -3.70 4.26 22.16; Pt -3.73 6.95 22.22; Pt -1.40 2.91 22.23; Pt -0.36 1.18 24.55; Pt -2.68 5.21 24.56; Pt -2.70 2.52 24.65; Pt -0.37 3.86 24.67"}}, "polarised_downwards": {"outcome": "It stays polar, with 101% of the bulk's polarisation across its middle.", "between_the_outermost_cation_planes_A": 17.48, "barriers_at_the_bottom_and_top_eV": {"HSE06's edges on r²SCAN+rVV10's line-up": {"for_electrons": [3.57, 2.87], "for_holes": [2.12, 2.82]}, "r²SCAN+rVV10": {"for_electrons": [3.48, 2.78], "for_holes": [1.47, 2.17]}, "PBEsol": {"for_electrons": [2.95, 2.36], "for_holes": [1.29, 1.88]}, "LDA": {"for_electrons": [3.04, 2.45], "for_holes": [1.31, 1.9]}, "RPBE": {"for_electrons": [3.03, 2.41], "for_holes": [1.34, 1.96]}, "TASK": {"for_electrons": [4.39, 3.54], "for_holes": [1.65, 2.49]}, "PBEsol_on_a_finer_k-mesh": {"for_electrons": [2.98, 2.39], "for_holes": [1.26, 1.85]}}, "upward_field_in_the_film_MV_per_cm": {"r²SCAN+rVV10": -4.0, "PBEsol": -3.4, "LDA": -3.4, "RPBE": -3.5, "TASK": -4.8}, "r²SCAN+rVV10_in_the_middle": {"upward_polarisation_of_its_structure_at_no_field_uC_per_cm2": -136.9, "upward_displacement_field_uC_per_cm2": -138.6, "strain_across_the_film_percent": 0.0}, "r²SCAN+rVV10_cation_planes_from_the_bottom": {"height_A": [0.0, 2.53, 5.02, 7.5, 9.98, 12.47, 14.96, 17.48], "cations'_offset_above_their_layer's_anions_A": [-0.64, -0.6, -0.6, -0.6, -0.6, -0.6, -0.6, null], "that_offset_in_the_bulk_A": [-0.59, -0.59, -0.59, -0.59, -0.59, -0.59, -0.59, -0.59], "states_at_the_Fermi_level_per_eV_and_cation": [0.0089, 0.0042, 0.00055, 0.0001, 2.7e-05, 6.3e-05, 0.00041, 0.0062], "cations'_mean_Bader_charge_e": [2.35, 2.4, 2.4, 2.4, 2.4, 2.4, 2.4, 2.45]}, "r²SCAN+rVV10_interfaces": {"bottom": {"outermost_cations_to_the_electrode's_first_plane_A": 2.36, "that_plane's_buckling_A": 0.15, "outermost_non-metals'_heights_beyond_those_cations_A": {"N": [-0.65, -0.64, -0.62]}, "contacts_from_the_film_to_the_electrode": [{"pair": "Al–Pt", "per_nm2": 24.0, "shortest_and_mean_A": [2.51, 2.72]}], "Bader_charge_of_the_electrode's_nearer_half_e_per_nm2": -6.92, "outermost_non-metals'_mean_Bader_charges_e": {"N": -2.36}, "search": "PET-MAD relaxed 192 structures, and DFT tried 2. In J/m² over the chosen one they had 0.00, 0.01 in r²SCAN+rVV10, roughly, and 0.00, 0.01 on PET-MAD."}, "top": {"outermost_cations_to_the_electrode's_first_plane_A": 3.07, "that_plane's_buckling_A": 0.27, "outermost_non-metals'_heights_beyond_those_cations_A": {"O": [0.26, 0.27, 0.27]}, "contacts_from_the_film_to_the_electrode": [{"pair": "Al–Pt", "per_nm2": 4.0, "shortest_and_mean_A": [2.64, 2.64]}], "Bader_charge_of_the_electrode's_nearer_half_e_per_nm2": -2.35, "outermost_non-metals'_mean_Bader_charges_e": {"O": -1.69}, "search": "PET-MAD relaxed 192 structures, and DFT tried 4. In J/m² over the chosen one they had 0.00, 0.00, 0.10, 0.38 in r²SCAN+rVV10, roughly, and -0.08, 0.00, 0.07, 0.09 on PET-MAD."}}, "r²SCAN+rVV10_structure": {"formula": "Al24N21O3Pt20", "cell_A": [[0.0, 5.371, 0.0], [-4.651, 2.685, 0.0], [-1.355, -1.093, 32.607]], "atoms_x_y_z_A": "Pt -0.79 3.25 -7.25; Pt -3.11 1.90 -7.23; Pt -0.78 0.55 -7.23; Pt -3.11 4.59 -7.19; Pt -1.97 1.15 -4.84; Pt -4.29 2.49 -4.83; Pt -1.97 3.83 -4.81; Pt -4.29 5.16 -4.81; Pt -3.47 6.58 -2.40; Pt -1.12 2.53 -2.39; Pt -1.16 5.22 -2.38; Pt -3.47 3.87 -2.25; Al -1.81 4.50 -0.01; Al -0.22 1.80 -0.01; Al -3.35 7.20 0.02; N -1.78 2.71 0.62; N -0.25 5.39 0.64; N -3.35 5.40 0.65; Al -1.79 2.71 2.52; Al -0.25 5.40 2.53; Al -3.34 5.39 2.54; N -3.34 7.19 3.13; N -1.79 4.50 3.13; N -0.24 1.81 3.13; Al -3.34 7.18 5.02; Al -1.79 4.50 5.02; Al -0.24 1.81 5.02; N -0.24 5.39 5.61; N -3.34 5.39 5.61; N -1.79 2.71 5.62; Al -0.24 5.39 7.50; Al -3.34 5.39 7.50; Al -1.79 2.71 7.50; N -3.34 7.18 8.10; N -1.79 4.50 8.10; N -0.23 1.81 8.10; Al -3.33 7.18 9.98; Al -1.78 4.50 9.98; Al -0.23 1.81 9.98; N -1.78 2.71 10.57; N -0.23 5.39 10.59; N -3.33 5.39 10.59; Al -1.78 2.71 12.45; Al -0.23 5.39 12.48; Al -3.33 5.39 12.48; N -3.32 7.19 13.07; N -1.78 4.48 13.07; N -0.24 1.82 13.07; Al -3.30 7.20 14.96; Al -1.78 4.47 14.96; Al -0.26 1.83 14.96; N -0.23 5.39 15.51; N -3.33 5.39 15.51; N -1.78 2.70 15.66; Al -0.23 5.39 17.36; Al -3.33 5.39 17.36; Al -1.78 2.71 17.70; O -3.40 7.14 17.74; O -1.78 4.57 17.74; O -0.17 1.77 17.75; Pt -1.83 2.69 20.34; Pt -4.17 6.72 20.60; Pt -4.16 4.03 20.61; Pt -1.84 5.38 20.61; Pt -0.94 1.59 22.97; Pt -3.25 2.93 22.98; Pt -0.93 4.27 22.99; Pt -3.26 5.61 23.01"}}, "notes_on_the_results": {"doubts": ["With the film polarised upwards, the bottom electrode's planes 1 and 2, counted from the film, slid over the next by up to 0.8 Å, out of its crystal's stacking.", "With the film polarised upwards, the top electrode's plane 2, counted from the film, slid over the next by 0.5 Å, out of its crystal's stacking.", "With the film polarised downwards, the bottom electrode's plane 2, counted from the film, slid over the next by 0.7 Å, out of its crystal's stacking.", "With the film polarised downwards, the top electrode's plane 2, counted from the film, slid over the next by 0.7 Å, out of its crystal's stacking.", "In the capacitor that it's compared with, the bottom electrode's planes 1 and 2, counted from the film, slid over the next by up to 0.8 Å, out of its crystal's stacking.", "In the capacitor that it's compared with, the top electrode's plane 2, counted from the film, slid over the next by 0.7 Å, out of its crystal's stacking."]}, "run_times": ["r²SCAN+rVV10 relaxation of the film's bulk crystal in VASP (4 atoms): 126 s on 32 vCPUs (AMD EPYC).", "r²SCAN+rVV10, PBEsol, LDA, RPBE, TASK band edges of the film's bulk crystal in VASP (4 atoms): 22 s on 32 vCPUs (AMD EPYC).", "HSE06 band edges of the film's bulk crystal in VASP (4 atoms): 49 s on 32 vCPUs (AMD EPYC).", "r²SCAN+rVV10 Berry phases and PBEsol optical permittivity of the film's bulk crystal in VASP (4 atoms): 206 s on 32 vCPUs (Intel Xeon).", "r²SCAN+rVV10 relaxation of an electrode's bulk crystal in VASP (4 atoms): 309 s on 16 vCPUs (AMD EPYC).", "r²SCAN+rVV10 relaxation and single points of a molecule in VASP, 2 runs (2 atoms): 178 to 313 s each on 16 vCPUs (AMD EPYC).", "search for an interface's structure with the learned potential PET-MAD, 4 runs (44 atoms): 235 to 323 s each on 32 vCPUs (AMD EPYC, Intel Xeon).", "first relaxation of a capacitor with the learned potential PET-MAD, 13 runs (56 to 68 atoms): 11 to 21 s each on 8 vCPUs (AMD EPYC, Intel Xeon).", "r²SCAN+rVV10 relaxation of a capacitor in VASP, with steps from PET-MAD, 13 runs (56 to 68 atoms): 505 to 1,398 s each on 32 vCPUs (AMD EPYC, Intel Xeon).", "r²SCAN+rVV10 single point of a capacitor in VASP, with Bader charges by critic2, 3 runs (68 atoms): 235 to 361 s each on 32 vCPUs (AMD EPYC).", "PBEsol, LDA, RPBE single points of a capacitor in VASP, 3 runs (68 atoms): 185 to 325 s each on 32 vCPUs (AMD EPYC).", "PBEsol single point of a capacitor in VASP, 3 runs (68 atoms): 276 to 303 s each on 32 vCPUs (AMD EPYC, Intel Xeon).", "r²SCAN+rVV10 single point of a capacitor with spin in VASP, 3 runs (68 atoms): 631 to 712 s each on 32 vCPUs (AMD EPYC).", "TASK single point of a capacitor in VASP, 3 runs (68 atoms): 193 to 332 s each on 32 vCPUs (AMD EPYC).", "r²SCAN+rVV10 band edges and Berry phase of a crystal that repeats the film's middle in VASP, 3 runs (4 atoms): 43 to 70 s each on 32 vCPUs (AMD EPYC)."]}